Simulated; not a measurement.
{"formula": "Hf3Zr6O", "space_group": "Cmc2_1", "property": "electric field gradients and quadrupole couplings", "method": {"name": "r²SCAN", "program": "dft", "known_error": "In our tests on 74 crystals, 83 quadrupole couplings of various elements lay typically 10% from the measured ones, and within 25% four times in five, though small ones can be far off."}, "notes": ["The gradients are for atoms at rest. Vzz is the tensor's principal value of largest size. A coupling is the size of eQVzz/h, for the isotope's tabulated quadrupole moment Q (Stone, IAEA, INDC(NDS)-0833, 2021). A site's number counts its element's sites in the structure's order.", "Spin–orbit coupling is left out, which can move the gradients at and beside Hf. In our tests it moved some heavy elements' by next to nothing, and Bi's in Bi₂Se₃ by over half."], "caution": "Some of these results are doubtful; see the notes after them.", "structure": {"cell": {"a": 9.704, "b": 16.886, "c": 5.141}, "sites": [["Hf", "4a", 0, 0.1111, 0], ["Hf", "8b", 0.1661, 0.3877, 0.501], ["Zr", "4a", 0, 0.2226, 0.5023], ["Zr", "4a", 0, 0.4443, 0.9956], ["Zr", "8b", 0.1658, 0.0548, 0.4995], ["Zr", "8b", 0.1652, 0.2776, 0.9982], ["O", "4a", 0, 0.3345, 0.2537]], "relaxed_in": "r²SCAN", "starting_structure": "a calculated one from the Alexandria database"}, "values": {"sites": {"Hf1": {"Vzz_1e21_V_per_m2": 8.47, "asymmetry": 0.37, "isotope": "177Hf", "quadrupole_coupling_size_MHz": 690, "highest_NQR_line_MHz": 146}, "Hf2": {"Vzz_1e21_V_per_m2": 9.68, "asymmetry": 0.84, "isotope": "177Hf", "quadrupole_coupling_size_MHz": 789, "highest_NQR_line_MHz": 156}, "Zr1": {"Vzz_1e21_V_per_m2": 4.35, "asymmetry": 0.75, "isotope": "91Zr", "quadrupole_coupling_size_MHz": 18.5, "highest_NQR_line_MHz": 5.1}, "Zr2": {"Vzz_1e21_V_per_m2": -4.58, "asymmetry": 0.46, "isotope": "91Zr", "quadrupole_coupling_size_MHz": 19.5, "highest_NQR_line_MHz": 5.62}, "Zr3": {"Vzz_1e21_V_per_m2": 3.55, "asymmetry": 0.58, "isotope": "91Zr", "quadrupole_coupling_size_MHz": 15.1, "highest_NQR_line_MHz": 4.28}, "Zr4": {"Vzz_1e21_V_per_m2": -4.08, "asymmetry": 0.73, "isotope": "91Zr", "quadrupole_coupling_size_MHz": 17.4, "highest_NQR_line_MHz": 4.8}, "O": {"Vzz_1e21_V_per_m2": -0.24, "asymmetry": 0.17, "Vzz_axis": "along c", "isotope": "17O", "quadrupole_coupling_size_MHz": 0.148, "highest_NQR_line_MHz": 0.044}}}, "ground_state": {"method": "r²SCAN", "program": "dft", "energy_above_hull_meV_per_atom": 27, "magnetic_order": "none"}, "notes_on_the_results": {"notes": ["By Löwdin's projections, O's p orbital along the axis of Vzz holds 1.65 electrons, and the two across it 1.64 each on average. These counts move charge from anions to cations, so they compare only between sites with like neighbours, and to about 0.03 electron. In our tests an imbalance of under 0.2 electron followed the gradient poorly.", "At Hf1, Hf2, Zr1, Zr2, Zr3 and Zr4, a coarser mesh of k-points may change the gradient by up to a quarter, or by 0.04 × 10²¹ V/m² where it is small.", "Where the asymmetry is near 1, Vzz's sign and axis say little."]}, "run_times": {"this_property": ["r²SCAN single point with electric field gradients, 2 runs (20 atoms): 40 s (210 k-points) and 70 s (480 k-points) on 16 vCPUs (AMD EPYC).", "r²SCAN single point (20 atoms, 210 k-points): 35 s on 16 vCPUs (AMD EPYC).", "Together these used 39 vCPU-minutes."]}}